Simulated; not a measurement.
{"step": "SiHBr* → SiBr* + H*", "face": "C54-TiSi₂(131)", "about": "Part of a network of reactions for the thermal atomic layer deposition of TiSi2 on itself. The slab was cut from the crystal at rev-vdW-DF2's lattice (a = 4.805, b = 8.267, c = 8.541 Å), and is 7.5 Å thick, with its lowest 50% of atoms held and Si and Ti outermost. In rev-vdW-DF2 its surface energy is 10% above that of the lowest face that was tried, (111), at chemical potentials midway between those of the film's equilibria with its two neighbouring solids. In rev-vdW-DF2's tests of this slab with Cl, CO and an adatom, a finer k-mesh than the energies' moved an energy of adsorption by up to 0.01 eV (0.8%), a wider cell (where the site was the same) by 0.008 eV (0.5%), and more held layers by 0.01 eV (0.7%), where the percentages are of those energies' mean size. By rev-vdW-DF2's static energies this ending would take up more Si even at the film's Si-poor limit, so a lone fragment here binds to a face that would probably be partly covered. The film is taken to be this form of the crystal, though it may grow in another, or be amorphous.", "method": "Plane-wave PAW DFT in our DFT code. rev-vdW-DF2 made the structures and vibrations, from starts that learned potentials proposed, and r²SCAN+rVV10, optB88-vdW and RPBE are single points on those structures. optB88-vdW is close kin to rev-vdW-DF2, so their agreement shows little, and RPBE has no dispersion, so it binds large fragments too weakly. A star marks what is adsorbed. Each fragment is alone in its cell on a clean face, where a film that grows is crowded and rough. Energies are electronic, with no zero-point energy unless they say so. The slab is Ti24Si48, with its lowest 36 atoms held, in a cell of 1.11 nm² by 22.5 Å, with a dipole correction. Its k-mesh is 2×2 shifted for structures and 3×3 shifted for energies, which are extrapolated from a Gaussian smearing of 0.2 eV. Each energy had a search for lower electronic states. rev-vdW-DF2's also tested for a magnet, and the other methods have spin only where it found one. Wavenumbers are with the slab held still, so by the reduced mass the stretch of a bond to one of its atoms is too low, by up to about half where that atom is much the lighter. Reactants and products are each at their lowest found, and apart, from runs that aren't among those timed here. Atoms count as bonded within 1.22 times the sum of their covalent radii plus 0.1 Å, and hollows of different stacking aren't told apart.", "search": "The learned potential PET-MAD began 18 scans and 40 guesses with the bonds half made, and refined the lowest, which it also tried at 24 other places. Another learned potential climbed from 32 copies of the lowest tops. DFT tried 4 of the lowest paths, and a lower one may exist. Moves between sites and conformers are taken to be faster than the step. One calculator jumped between all these structures, which is the likely cause of any warning on its trajectory's energy.", "known_errors": ["Against 15 barriers of small molecules on Ru, Rh, Ir and NiAl, derived from measurements (three are those of functionals that match molecular beams, one of them RPBE), the mean absolute error was 0.41 eV (46% of the mean size) in rev-vdW-DF2, 0.50 (55%) in r²SCAN+rVV10, 0.35 (39%) in optB88-vdW and 0.16 (18%) in RPBE. On average rev-vdW-DF2 put the 7 from the gas 0.56 eV (77%) too low, the 5 splittings on the surface 0.29 eV (31%) too low and the 3 recombinations 0.28 eV (22%) too high. In rev-vdW-DF2, 29 differences between them of over 0.2 eV (0.87 on average) were 58% off, and 86% had the right sign. So rev-vdW-DF2 missed our pass mark (0.2 eV and 25%, with differences under 50% off and 85% right in sign). RPBE met it. Trends between faces are barely tested. No measured case had a halogen, a precursor or a large ligand, or was on Mo or a silicide.", "A random 162 steps were searched again on PET-MAD alone, about three times as hard and from another seed. In rev-vdW-DF2 its top was over 0.1 eV lower (about 14% of a typical barrier) in 24, and that much higher in 11. Only 10 of the lower ones were converged saddles that lead to the products, and those were at most 0.5 eV lower.", "As a test of the program alone, VASP made r²SCAN+rVV10 single points on the same structures for 1099 steps of smaller fragments without spin. Its barriers differed from our DFT code's by a mean 0.004 eV (0.6% of their mean size), and by at most 0.03."], "outcome": "The top is a saddle that was converged on DFT's forces, with a negative curvature along its mode. DFT relaxations from its two sides gave the structures before and after it. Those could stop at 0.05 eV/Å, so either may be a shelf and no true minimum.", "top_above_the_reactants_eV": {"rev-vdW-DF2": 0.32, "r²SCAN+rVV10": 0.45, "optB88-vdW": 0.33, "RPBE": 0.37, "range": "0.13 eV, 35% of their mean size (0.13 eV without RPBE)"}, "reaction_energy_eV": {"rev-vdW-DF2": 0.71, "r²SCAN+rVV10": 0.99, "optB88-vdW": 0.66, "RPBE": 0.82, "range": "0.33 eV, 42% of their mean size (0.33 eV without RPBE)", "signs": "agree"}, "rates": {"about": "By transition-state theory, at kT/h over the highest in free energy of the top and the two sides, with no tunnelling, diffusion or count of equivalent paths. Where two fragments meet, a constant is per site, and is to be multiplied by both coverages. The adsorbate's atoms vibrate harmonically on a rigid slab, with imaginary modes and those under 50 cm⁻¹ raised to that, which understates the entropy of what is loosely bound.", "°C": [200, 300, 400], "backward": "In every method its free energy only falls, so it's at the theory's ceiling of kT/h, about 1e13 per s."}, "in_rev-vdW-DF2": {"apart": {"SiHBr*": "Si to 3 Si and 2 Ti; H to 1 Ti; Br to 1 Ti", "H*": "H to 2 Ti", "SiBr*": "Si to 1 Si and 2 Ti; Br to 1 Ti"}, "along_the_path": {"before": {"eV_against_the_top_on_the_structures_mesh": -0.37, "parting_Si1–H2_Å": 1.59, "bonded": "Si to 3 Si and 2 Ti; Br to 1 Ti"}, "top": {"eV_against_the_top_on_the_structures_mesh": 0.0, "parting_Si1–H2_Å": 2.2, "bonded": "Si to 3 Si and 2 Ti; H to 1 Ti; Br to 1 Ti"}, "after": {"eV_against_the_top_on_the_structures_mesh": -0.52, "parting_Si1–H2_Å": 3.86, "bonded": "Si to 3 Si and 2 Ti; H to 1 Si and 1 Ti; Br to 1 Ti"}}, "at_the_top": {"bonds_to_the_slab_Å": {"Si1–Si(s)": [2.39, 2.4, 2.58], "Si1–Ti(s)": [2.61, 2.88], "H2–Ti(s)": [1.84], "Br3–Ti(s)": [2.62]}, "own_bonds_Å": {"Si1–Br3": 2.47}, "bader_charge_e": -0.74, "bader_charges_e": {"Si1": 0.22, "H2": -0.4, "Br3": -0.56}, "work_function_eV": {"clean": 4.38, "with_it": 4.62}, "d_band_centre_of_the_bonded_atoms_when_clean_eV": 0.95, "largest_move_of_a_slab_atom_Å": 0.25, "wavenumbers_cm-1": "523i 52 71 137 230 270 295 499 1309", "structure_Å": "Si1 0.00 0.00 1.07; H2 0.17 -2.17 1.43; Br3 1.95 0.39 2.53; Si(s) 1.11 -1.05 -0.79; Si(s) -1.90 0.14 -0.67; Si(s) -0.10 2.13 -0.02; Ti(s) 2.53 0.92 0.03; Ti(s) -1.04 -2.16 0.04"}}, "notes": ["Past the top further bonds part, to give Br* + H* + Si*, so the path doesn't end at the equation's products, and any backward rate follows only from detailed balance. ", "In rev-vdW-DF2, r²SCAN+rVV10, optB88-vdW, RPBE the top lies below the reactants or the products, so the barrier is only the rise to the higher of those."], "run_times": ["a search for a fragment's poses with the learned potential PET-MAD (75 atoms): 266 s on 16 vCPUs (Intel Xeon).", "a search for a step's saddles with the learned potential PET-MAD (75 atoms): 716 s on 16 vCPUs (Intel Xeon).", "rev-vdW-DF2 search for a saddle and its ends in our DFT code, with the learned potential PET-MAD choosing the steps, 2 runs (75 atoms): 556 to 811 s each on 16 vCPUs (AMD EPYC, Intel Xeon).", "rev-vdW-DF2 relaxation of a slab in our DFT code (72 atoms): 31 s on 16 vCPUs (AMD EPYC).", "rev-vdW-DF2 single point on a slab in our DFT code, with a search for lower electronic states, 3 runs (72 to 75 atoms): 17 to 180 s each on 16 vCPUs (AMD EPYC, Intel Xeon).", "r²SCAN+rVV10 single point on a slab in our DFT code, with a search for lower electronic states, 2 runs (72 to 75 atoms): 68 to 97 s each on 16 vCPUs (AMD EPYC).", "optB88-vdW single point on a slab in our DFT code, with a search for lower electronic states, 2 runs (72 to 75 atoms): 26 to 41 s each on 16 vCPUs (AMD EPYC).", "RPBE single point on a slab in our DFT code, with a search for lower electronic states, 2 runs (72 to 75 atoms): 38 to 49 s each on 16 vCPUs (Intel Xeon).", "searches for saddles and their ends with a learned potential, and not DFT (75 atoms): 22 s on one shared H100.", "rev-vdW-DF2 force constants of an adsorbate by finite differences in our DFT code (75 atoms): 416 s on 16 vCPUs (Intel Xeon)."]}